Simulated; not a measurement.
{"formula": "Sr2Cu6As3", "space_group": "P-62m", "property": "orbital make-up of the electronic states", "method": {"name": "r²SCAN, with Löwdin's projections of the states", "program": "our DFT code", "known_error": "In our tests on 61 crystals, our DFT code and VASP agreed within 0.05 eV on a centre and 1 point on a share nine times in ten, but another choice of orbitals often changes a share by 10 to 60% of itself, and typically moves a centre by 0.1 eV, or by 0.3 for an early metal's d and 0.7 for a metal's p."}, "notes": ["Our DFT code projects the states on free atoms' orbitals, made orthogonal by Löwdin's method, and our own script averages over energy, so counts and shares are approximate.", "A shell's centre is the mean energy of the middle 80% of its filled states, over all its element's atoms, and its marks are the means around their 10% and 90% points. Its count includes its share of the bonds, so a formally empty shell has one too.", "Energies are from the Fermi level, and states are counted down to −12 eV, or −17 for As 4s and As 4p. A shell may have gaps between its marks, so its centre is a mean and needn't be a level. Weight in a distant band can pull a mark far out, and the centre too.", "Densities of states are of both spins, and are converged to about 5%, except beside narrow peaks and in dips. Those at the Fermi level are averaged over about 0.1 eV, so beside a steep edge they take in its tail.", "The rest of the states lies in shells that aren't named, such as most elements' outer s, or in no orbital, as between the atoms. Most metals' empty p shells aren't projected on, so their neighbours' counts and shares take in part of that weight.", "The empty d shell of Sr is projected on for the shares, and not for the counts.", "The d shell of Sr is wide enough to take in part of the neighbours' states, so its weight at the Fermi level can be too high."], "values": {"filled_shells": {"Cu 3d": {"electrons_per_atom": 9.8, "centre_eV": -2.91, "lower_mark_eV": -4.2, "upper_mark_eV": -1.8}, "As 4s": {"electrons_per_atom": 1.7, "centre_eV": -11.15, "lower_mark_eV": -11.9, "upper_mark_eV": -5.9}, "As 4p": {"electrons_per_atom": 4.5, "centre_eV": -3.09, "lower_mark_eV": -5.3, "upper_mark_eV": -0.8}}, "states_at_the_fermi_level_per_eV_per_atom": 0.24, "mean_states_per_eV_per_atom_in_ranges_from_the_fermi_level": {"−1.5 to 0 eV": 0.5, "−0.3 to 0 eV": 0.32, "0 to 0.3 eV": 0.16, "0 to 1.5 eV": 0.27}, "shares_at_the_fermi_level_percent": {"As 4p": 31, "Cu 3d": 23, "Sr 4d": 18, "the rest": 28}, "states_at_the_fermi_level_per_eV_per_atom_of_its_element": {"Sr 4d": 0.24, "Cu 3d": 0.1, "As 4s": 0.003, "As 4p": 0.27}}, "structure": {"cell": {"a": 7.666, "c": 4.159}, "sites": [["Sr", "2c", "1/3", "2/3", 0], ["Cu", "3f", 0.1894, 0, 0], ["Cu", "3g", 0.7955, 0, 0.5], ["As", "3g", 0.3588, 0, 0.5]], "relaxed_in": "r²SCAN", "starting_structure": "a calculated one from the Alexandria database"}, "ground_state": {"method": "r²SCAN", "program": "our DFT code", "energy_above_hull_meV_per_atom": 74, "magnetic_order": "none"}, "notes_on_the_results": {"notes": ["Within 1.5 eV of the Fermi level the density of states, per eV and atom and averaged over about 0.1 eV, is highest (1.11) at −1.05 eV. It stays above half of that from −1.28 to −0.83 eV. Within 1.5 eV of the Fermi level it is lowest (0.15) at +0.15 eV."]}, "run_times": {"this_property": ["Our DFT code, r²SCAN single point with density of states, 2 runs (11 atoms, 324 k-points, 1,600-point k-mesh for the density of states): 59 to 83 s each on 16 vCPUs (Intel Xeon).", "Of these, the runs added for the analysis of the shells (methods run: r²SCAN) used 16 vCPU-minutes.", "Of these, the runs added for the analysis of the Fermi level (methods run: r²SCAN) used 22 vCPU-minutes.", "A calculation may also rest on runs that weren't added for it."]}}